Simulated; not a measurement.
{"formula": "CaAu3Ga4", "space_group": "P4/mmm", "property": "Bader charges", "method": {"name": "r²SCAN, with Bader's analysis of the density", "program": "our DFT code", "known_error": "In our tests on over 100 crystals, our DFT code's and VASP's mean charges of an element differed by 0.01 e in the median, and by about 0.3 e at most, in perchlorates, where our DFT code's match a calculation with all the electrons."}, "notes": ["A Bader charge is not an oxidation state: in a salt it's usually smaller, and in an alloy it also counts how the atoms share the space.", "Our own script averages the atoms' charges, and gives any maximum of the density on a bond between two like atoms of a non-metal or metalloid to those atoms.", "Electrons between the atoms, as in an electride, count as an atom's unless the density has a maximum there.", "The values leave out spin–orbit coupling."], "values": {"mean_charges_e": {"Ca": 1.48, "Au": -1.16, "Ga": 0.5}, "mean_basin_volumes_Å3": {"Ca": 14.7, "Au": 26.7, "Ga": 16.1}}, "structure": {"cell": {"a": 4.24, "c": 8.86}, "sites": [["Ca", "1a", 0, 0, 0], ["Au", "1b", 0, 0, 0.5], ["Au", "2h", 0.5, 0.5, 0.1538], ["Ga", "4i", 0, 0.5, 0.3245]], "relaxed_in": "r²SCAN", "starting_structure": "a calculated one from the Alexandria database"}, "ground_state": {"method": "r²SCAN", "program": "our DFT code", "energy_above_hull_meV_per_atom": 9, "magnetic_order": "none"}, "run_times": {"this_property": ["Our DFT code, r²SCAN single point with Bader charges (8 atoms, 512 k-points): 24 s on 4 vCPUs (AMD EPYC)."]}}